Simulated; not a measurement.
{"formula": "BiSbS3", "space_group": "C2/m", "property": "spin–orbit splittings at the band edges", "method": {"name": "r²SCAN with spin–orbit coupling", "program": "dft", "known_error": "In our tests on 11 semiconductors with no atom heavier than tellurium, r²SCAN's split-off energies were typically 5% under the measured ones (in Carrier and Wei, arXiv:cond-mat/0403409), while its gaps are usually too narrow, and its spin splittings have had only one test against measurement (Sakano et al., arXiv:1205.3005)."}, "notes": ["The bands, and so the gap, were made self-consistent with spin–orbit coupling, with no atom moved.", "The crystal has an inversion, which with time reversal keeps every level twofold, so no band's spins are split.", "The ground state's gap with the coupling is from another run, whose band edges were sought in another way.", "Coordinates of k are in the reciprocal axes of the conventional cell.", "The remaining notes are on the crystal's structure and ground state.", "Without spin–orbit coupling, a narrow gap in r²SCAN+rVV10 of a compound of Sb, Te, Hg or Tl can be too wide as well as too narrow."], "caution": "The crystal's structure or ground state is in some doubt; see the notes after the results.", "values": {"r²SCAN_gap_without_the_coupling_eV": 0.93, "r²SCAN_gap_with_the_coupling_eV": 0.81, "valence_top_at": "zone-boundary point k = (0, 0, 0.5)", "conduction_bottom_at": "near k = (0.5, 0, −0.08)", "valence_spin_splitting_meV": 0, "valence_spin_splitting_coefficient_α_eV_Å": 0, "conduction_spin_splitting_meV": 0, "conduction_spin_splitting_coefficient_α_eV_Å": 0}, "structure": {"cell": {"a": 17.034, "b": 3.859, "c": 7.879, "beta": 99.75}, "sites": [["Bi", "4i", 0.2234, 0, 0.2393], ["Sb", "4i", 0.4461, 0, 0.3], ["S", "4i", 0.0275, 0, 0.2209], ["S", "4i", 0.1825, 0, 0.5975], ["S", "4i", 0.3396, 0, 0.0383]], "relaxed_in": "r²SCAN+rVV10", "starting_structure": "a calculated one from the Alexandria database"}, "ground_state": {"method": "r²SCAN+rVV10", "program": "dft", "energy_above_hull_meV_per_atom": 89, "magnetic_order": "none"}, "notes_on_the_results": {"notes": ["Without the coupling, neither edge is a threefold level that lies clear of the other bands, so no split-off energy is given.", "The remaining notes are on the crystal's structure and ground state.", "Another structure of this formula, one from the Materials Project in space group Pnma, lies 87 meV per atom below the crystal."]}, "run_times": {"this_property": ["r²SCAN single point, 2 runs (10 atoms): 7 s (36 k-points) and 14 s (160 k-points) on 4 vCPUs (AMD EPYC).", "r²SCAN single point with band energies, 2 runs (10 atoms, 96 k-points): 10 s (bands at 57 k-points) and 13 s (bands at 169 k-points) on 16 vCPUs (AMD EPYC).", "r²SCAN single point with band energies (10 atoms, 96 k-points, bands at 20 k-points): 9 s on 4 vCPUs (AMD EPYC).", "r²SCAN+SOC single point with band energies (10 atoms, 80 k-points, with a search for the band edges over many further k-points): 13 s on 16 vCPUs (AMD EPYC).", "Together these used 12 vCPU-minutes."]}}